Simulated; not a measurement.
{"formula": "La2Y2In", "space_group": "R-3m", "property": "optical response and colour of a metal", "method": {"name": "r²SCAN", "program": "dft", "known_error": "In our tests on 21 metals, its reflectance near 633 nm missed the measured one by 4 percentage points in the median, but by 19 to 28 in copper, TiN and AuAl₂, and in an earlier test by 38 in VN."}, "notes": ["The spectrum is that of independent particles, without local fields or spin–orbit coupling. The free electrons' damping isn't calculated, but taken as 0.1 eV. The transitions between bands are smeared by 0.1 eV, and their lifetimes, which would smooth peaks and dips, are left out.", "A reflectance is a flat surface's at normal incidence, and the colour is that of its mirror reflection in daylight. They and ε are means over polarisations. The film is free-standing and has that mean ε, and the sunlight is AM1.5G. The sphere is far smaller than the wavelength, and a value for a range is a mean over photon energy.", "r²SCAN misplaces the f levels of La, so the transitions from or to them are unreliable.", "The lowest plasmon is taken as the first energy at which ε₁ rises through zero with an ε₂ under 2, or under 5 if that zero is sharp. The strongest peak of energy loss can lie far higher. Over 8 eV ε₁ often grazes zero, so the plasmon can be many eV wide, and another zero could have counted. Its energy hasn't been tested against measurement."], "values": {"unscreened_plasma_energy_of_free_electrons_eV": 2.79, "least_unscreened_plasma_energy_over_polarisations_eV": 2.13, "polarisation_of_plasmon_and_onset": "across c", "lowest_plasmon_eV": 11.12, "interband_onset_eV": null, "reflectance_percent": {"450 nm": 64, "550 nm": 64, "633 nm": 64, "650 nm": 63}, "permittivity_at_633_nm": {"ε1": -6.9, "ε2": 28}, "interband_ε2": {"0.5 eV": 61, "0.75 eV": 40, "1 eV": 26, "1.25 eV": 30, "1.5 eV": 29, "2 eV": 27, "3 eV": 8.7, "5 eV": 4.7}, "plasmonic_quality_−ε1/ε2_at_633_nm": 0.24, "colour_CIELAB": {"L*": 84, "a*": 1, "b*": 0, "C*": 1}, "sunlight_absorbed_by_an_opaque_piece_percent": 39, "daylight_through_a_10_nm_film_percent": 20, "width_of_hyperbolic_range_eV": 0.0, "absorption_of_a_small_sphere_in_water_um2_per_um3": {"400 to 700 nm": 17, "700 to 1350 nm": 4.4}, "mean_interband_ε2_from_800_to_2500_nm": 35}, "structure": {"cell": {"a": 5.675, "c": 17.964}, "sites": [["La", "6c", 0, 0, 0.3951], ["Y", "6c", 0, 0, 0.1796], ["In", "3a", 0, 0, 0]], "relaxed_in": "r²SCAN", "starting_structure": "a calculated one from the Alexandria database"}, "ground_state": {"method": "r²SCAN", "program": "dft", "energy_above_hull_meV_per_atom": 84, "magnetic_order": "none"}, "notes_on_the_results": {"notes": ["The free electrons' plasma energy is 2.79 eV (3.1 across c and 2.1 along c). The plasmon is given for light polarised across c, where the crystal conducts best. That polarisation's ε₁ first rises through zero at 1.01 eV, but with an ε₂ of 27 that is too damped to count as a plasmon. The lowest zero that is sharp, or has little loss, is the plasmon at 11.12 eV.", "For light polarised across c, the ε₂ of the transitions between bands is already over 1 at 0.3 eV, the lowest energy that is looked at, so no onset is given. A clear window, in which it stays under 1 just above the plasmon, is looked for only where the plasmon lies under 5 eV.", "At 633 nm, depending on the polarisation, it reflects 62% across c and 66% along c, a contrast of 4 points.", "Between 0.5 and 5 eV, a small sphere of it in water absorbs with its most prominent peak at 4.68 eV, where its cross-section for each volume is 116 μm² per μm³ and ε is −2.6 + 3.8i for the polarisation that absorbs most. The sphere's plasmon needs ε₁ near −3.5 and a small ε₂.", "From 0.3 eV, the lowest energy that is looked at, to 0.59 eV, ε₁ is negative for one polarisation and positive for another, and that is the widest of several such stretches. But to count as hyperbolic it has to be larger in size than ε₂ in both, and no such range is 0.05 eV wide. Within that stretch it comes nearest at 0.32 eV, where ε is −35 + 88i across c and 18 + 44i along c."]}, "run_times": {"this_property": ["r²SCAN single point with independent-particle optics (5 atoms, 432 k-points, 108 bands, k·p interpolation between the k-points): 42 s on 4 vCPUs (AMD EPYC)."]}}